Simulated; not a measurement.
{"formula": "HgCrSeO6", "space_group": "C2", "property": "effective masses", "method": {"name": "r²SCAN without spin–orbit coupling or phonons, as the bare bands' conductivity masses, averaged over each edge's carriers at 300 K", "program": "The DFT code and BoltzTraP2 26.3.1"}, "notes": ["A carrier's mass is the harmonic mean over directions.", "The distance to the next band is the least at one k-point, among the states within 0.1 eV of the edge.", "The moments are held in their order, which a real crystal may have lost at 300 K. Another order, even of nearly the same energy, can halve or double a heavy mass.", "The magnetic cell is 4 times as large as the crystal's primitive cell. That folds the bands, so the next band can be the same one, brought from another wavevector.", "The remaining notes are on the crystal's structure and ground state.", "r²SCAN can choose the wrong magnetic order, or give one to a crystal that really has none."], "caution": "Some of these results are doubtful; see the notes after them.", "structure": {"cell": {"a": 4.994, "b": 8.476, "c": 4.955, "beta": 93.35}, "sites": [["Hg", "2a", 0, 0, 0], ["Cr", "2b", 0, 0.6733, 0.5], ["Se", "2b", 0, 0.3282, 0.5], ["O", "4c", 0.1294, 0.489, 0.7044], ["O", "4c", 0.1857, 0.189, 0.7075], ["O", "4c", 0.208, 0.8063, 0.7094]], "relaxed_in": "r²SCAN", "starting_structure": "a calculated one from the Alexandria database"}, "values": {"electron_mass_mₑ": 4.7, "electron_masses_by_direction_mₑ": {"at 10° from [101]": 2.6, "along b": 5.3, "at 9° from [10−1]": 15}, "electron_density_of_states_mass_mₑ": 4.7, "effective_density_of_conduction_states_at_300_K_per_cm3": 2.5e+20, "distance_to_the_next_conduction_band_of_its_spin_eV": 0.09, "hole_mass_mₑ": 6.9, "hole_masses_by_direction_mₑ": {"along b": 4.6, "at 16° from [101]": 5.2, "at 15° from [10−1]": 37}, "hole_density_of_states_mass_mₑ": 5.2, "effective_density_of_valence_states_at_300_K_per_cm3": 3e+20, "distance_to_the_next_valence_band_of_its_spin_eV": 0.05}, "ground_state": {"method": "r²SCAN", "program": "dft", "energy_above_hull_meV_per_atom": 87, "magnetic_order": "antiferromagnetic"}, "notes_on_the_results": {"notes": ["HSE06 puts a band edge in another valley, so the masses may differ from these.", "The gap of these bands, 0.70 eV, is well under HSE06's, 2.39, but HSE06 can overstate the gaps of such compounds, so either may be the nearer.", "The remaining notes are on the crystal's structure and ground state.", "Without a U, the gap in r²SCAN of a compound with moments on an open d shell can be several times too narrow."], "on_the_method": {"known_error": "We have no test on magnets or on bands as narrow as its electrons' and holes', whose masses depend strongly on the functional, and whose real carriers often hop as small polarons."}}, "run_times": {"this_property": ["r²SCAN single point with band energies, 4 runs (36 atoms, 128 k-points, spin-polarised): from 1.7 min (bands at 44 k-points) to 5.0 min (bands at 320 k-points) on 16 vCPUs, summing to 15 min.", "BoltzTraP2, band interpolation and Boltzmann transport (36 atoms, 14 bands, 285 irreducible k-points): 6 s on 4 vCPUs (AMD EPYC).", "Together these used 4.0 vCPU-hours."]}}